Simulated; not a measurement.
{"formula": "Ni12PtGa3", "space_group": "P4/mmm", "property": "relaxed structure and formation energy", "method": {"name": "r²SCAN", "program": "dft", "known_error": "On magnetic metals in our tests, it missed measured formation enthalpies by 0.08 eV per atom and volumes by 2% on average. Its competing phases and elements may have used any of our builds. Put on one zero, their energies agreed within 0.13 meV per atom in nine of ten, but about one magnetic run in fifty ended in another state."}, "notes": ["A learned potential took the relaxation's first steps, and DFT finished it. No distortion of lower symmetry was looked for, except any that an order of spins or orbitals brings, so the crystal may be unstable against one.", "The values with spin–orbit coupling rest on a further run, with no atom moved and the spins started along c. All the others leave it out.", "The hull is built from a list of measured and predicted phases of these elements, in the same method. Most of those were relaxed by a learned potential and then loosely by DFT, which in a few left the potential's cell as it was.", "In our tests the cohesive energies of 22 transition metals missed by 0.4 eV per atom on average, and a compound carries its elements' errors in proportion.", "The states at the Fermi level are averaged over about 0.1 eV.", "A label such as Ni1 counts that element's sites, in the structure's order.", "The formation energy is relative to ferromagnetic fcc Ni, fcc Pt and α-Ga.", "Our list of phases has no other structure of this formula, so none was compared.", "r²SCAN can give a metal moments that are too large, or that the real one lacks, and can choose the wrong order."], "structure": {"cell": {"a": 3.569, "c": 14.187}, "sites": [["Ni", "1a", 0, 0, 0], ["Ni", "1b", 0, 0, 0.5], ["Ni", "2g", 0, 0, 0.2525], ["Ni", "4i", 0, 0.5, 0.1288], ["Ni", "4i", 0, 0.5, 0.3763], ["Pt", "1c", 0.5, 0.5, 0], ["Ga", "1d", 0.5, 0.5, 0.5], ["Ga", "2h", 0.5, 0.5, 0.2539]], "relaxed_in": "r²SCAN", "before_relaxation": {"source": "a calculated one from the Alexandria database", "space_group": "P4/mmm", "cell": {"a": 3.616, "c": 14.262}, "sites": [["Ni", "1a", 0, 0, 0], ["Ni", "1b", 0, 0, 0.5], ["Ni", "2g", 0, 0, 0.2517], ["Ni", "4i", 0, 0.5, 0.1291], ["Ni", "4i", 0, 0.5, 0.376], ["Pt", "1c", 0.5, 0.5, 0], ["Ga", "1d", 0.5, 0.5, 0.5], ["Ga", "2h", 0.5, 0.5, 0.2539]]}}, "values": {"formation_energy_eV_per_atom": -0.216, "energy_above_hull_meV_per_atom": 21, "cohesive_energy_eV_per_atom": 4.59, "band_gap_eV": 0.0, "states_at_fermi_level_per_eV_per_atom": 0.82, "unenhanced_sommerfeld_coefficient_mJ_per_K2_per_mol_of_atoms": 1.93, "density_g_per_cm3": 10.19, "volume_Å3_per_atom": 11.29, "magnetic_order": "ferromagnetic", "kind_of_order_is_decided_in_this_method": true, "net_moment_μB_per_formula_unit": 5.77, "formation_energy_with_spin_orbit_eV_per_atom": -0.217, "band_gap_with_spin_orbit_eV": 0.0, "states_at_fermi_level_with_spin_orbit_per_eV_per_atom": 0.84, "dimensions_of_bonding": 3, "is_polar": false, "nearest_neighbours_Å": {"Ni–Ga": 2.49, "Ni–Ni": 2.5, "Ni–Pt": 2.52}, "neighbours": {"Ni1": "4 Pt at 2.52 Å and 8 Ni at 2.55 Å [cuboctahedron]", "Ni2 and Ni3": "8 Ni at 2.50 Å and 4 Ga at 2.52 Å [cuboctahedron]", "Ni4": "8 Ni (2 at 2.50, 4 at 2.52 and 2 at 2.55 Å), 2 Ga at 2.52 Å and 2 Pt at 2.55 Å [cuboctahedron]", "Ni5": "4 Ga (2 at 2.49 and 2 at 2.50 Å) and 8 Ni (4 at 2.50 and 4 at 2.52 Å) [cuboctahedron]", "Pt": "12 Ni (4 at 2.52 and 8 at 2.55 Å) [cuboctahedron]", "Ga1 and Ga2": "12 Ni at 2.49 to 2.52 Å [cuboctahedron]"}, "shortest_distances_of_other_pairs_Å": {"Ga–Ga": 3.49, "Pt–Pt": 3.57, "Pt–Ga": 3.6}, "lowest_mixture_of_other_formulas": [{"formula": "Ni3Ga", "space_group": "Pm-3m", "share_of_atoms": 0.5, "formation_energy_eV_per_atom": -0.278, "structure_is_from": "the Materials Project"}, {"formula": "Ni2PtGa", "space_group": "P4/mmm", "share_of_atoms": 0.25, "formation_energy_eV_per_atom": -0.391, "structure_is_from": "the Materials Project"}, {"formula": "Ni", "share_of_atoms": 0.25}], "energy_above_that_mixture_meV_per_atom": 21}, "notes_on_the_results": {"notes": ["The relaxed crystal is itself among the listed phases, one from Alexandria."]}, "run_times": {"relaxation_and_ground_state": ["The learned potential PET-OMat, first guess at the structure, which DFT may not use (16 atoms): 8 s on 4 vCPUs (AMD EPYC).", "r²SCAN single point, 24 runs (16 atoms): from 23 s (256 k-points, light settings) to 2.1 min (256 k-points, spin-polarised, light settings) on 4 vCPUs, summing to 23 min.", "r²SCAN single point, 21 runs (spin-polarised): from 25 s (32 atoms, 128 k-points, light settings) to 1.8 min (32 atoms, 676 k-points) on 16 vCPUs, summing to 20 min.", "r²SCAN relaxation, 3 runs (spin-polarised): from 15 s (16 atoms, 256 k-points, 5 steps) to 2.9 min (32 atoms, 676 k-points, 4 steps) on 16 vCPUs (AMD EPYC), summing to 3.4 min.", "r²SCAN single point with band energies (16 atoms, 1,352 k-points, bands at 141 k-points, spin-polarised): 89 s on 16 vCPUs (AMD EPYC).", "r²SCAN single point with density of states (16 atoms, 98 k-points, 784-point k-mesh for the density of states, spin-polarised): 15 s on 16 vCPUs (AMD EPYC).", "r²SCAN+SOC single point with density of states (16 atoms, 98 k-points, 784-point k-mesh for the density of states): 1.9 min on 16 vCPUs (Intel Xeon).", "Together these used 8.7 vCPU-hours."]}}